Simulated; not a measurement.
{"formula": "Ag2MnF6", "space_group": "C2/m", "property": "effective masses", "method": {"name": "r²SCAN+U without spin–orbit coupling or phonons, as the bare bands' conductivity masses, averaged over each edge's carriers at 300 K", "program": "The DFT code and BoltzTraP2 26.3.1"}, "notes": ["A carrier's mass is the harmonic mean over directions.", "The distance to the next band is the least at one k-point, among the states within 0.1 eV of the edge.", "A density-of-states mass is that of one band with both spins which would hold as many carriers.", "The moments are held in their order, which a real crystal may have lost at 300 K. Another order, even of nearly the same energy, can halve or double a heavy mass.", "These masses can depend strongly on the U, and with the same U two codes differed by a quarter in one of our tests. Real carriers in such a crystal may hop as small polarons, which are left out.", "Coordinates of k are in the reciprocal axes of the conventional cell.", "The remaining notes are on the crystal's structure and ground state.", "In our tests on five chlorides and bromides, the gap in r²SCAN with a U was up to 1.5 eV too narrow. We have tested no fluoride, whose gap may be several eV too narrow.", "r²SCAN+U can choose the wrong magnetic order, or give one to a crystal that really has none."], "caution": "Some of these results are doubtful; see the notes after them.", "structure": {"cell": {"a": 6.63, "b": 7.154, "c": 5.624, "beta": 114.47}, "sites": [["Ag", "4i", 0.354, 0, 0.6356], ["Mn", "2a", 0, 0, 0], ["F", "4i", 0.2815, 0, 0.0219], ["F", "8j", 0.0807, 0.175, 0.2594]], "relaxed_in": "r²SCAN+U (U = 1.7 eV on Mn)", "starting_structure": "a calculated one from the Alexandria database"}, "values": {"electron_mass_mₑ": 2.4, "electron_masses_by_direction_mₑ": {"along a": 1.4, "along b": 2.7, "normal to the ab plane": 5.4}, "electron_density_of_states_mass_mₑ": 4.2, "effective_density_of_conduction_states_at_300_K_per_cm3": 2.1e+20, "conduction_bottom_at": "zone-boundary point k = (1, 0, −0.5)", "distance_to_the_next_conduction_band_of_its_spin_eV": 0.0, "distance_to_the_conduction_bottom_of_the_other_spin_eV": 0.97, "hole_mass_mₑ": 3.8, "hole_masses_by_direction_mₑ": {"at 11° from c": 1.6, "at 11° from the normal to the bc plane": 9.6, "along b": 14}, "hole_density_of_states_mass_mₑ": 4.2, "effective_density_of_valence_states_at_300_K_per_cm3": 2.1e+20, "valence_top_at": "zone-boundary point k = (0, 0, 0.5)", "distance_to_the_next_valence_band_of_its_spin_eV": 0.11, "distance_to_the_valence_top_of_the_other_spin_eV": 0.11}, "ground_state": {"method": "r²SCAN+U", "program": "dft", "energy_above_hull_meV_per_atom": 0, "magnetic_order": "ferromagnetic", "kind_of_order_is_decided_in_this_method": false}, "notes_on_the_results": {"notes": ["The gap of these bands, 1.52 eV, is well under HSE06's, 2.80, but HSE06 can overstate the gaps of such compounds, so either may be the nearer.", "The remaining notes are on the crystal's structure and ground state.", "The magnetic order is undecided, since the lowest states are too close to rank with confidence.", "The gap depends on the order: in r²SCAN+U and on the same k-points, another state, with opposed spins and no net moment, has a gap that is 0.07 eV wider."], "on_the_method": {"known_error": "We have no test on magnets or on bands as narrow as its holes', whose masses depend strongly on the functional and the U, and whose real carriers often hop as small polarons."}}, "run_times": {"this_property": ["r²SCAN+U single point with band energies, 5 runs (9 atoms, 384 k-points, spin-polarised): from 13 s (bands at 138 k-points) to 20 s (bands at 320 k-points) on 16 vCPUs (AMD EPYC), summing to 87 s.", "BoltzTraP2, band interpolation and Boltzmann transport (9 atoms, 10 bands, 646 irreducible k-points): 16 s on 4 vCPUs (AMD EPYC).", "Together these used 24 vCPU-minutes."]}}